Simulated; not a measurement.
{"formula": "Na3SbS4", "space_group": "P-42_1c", "property": "relaxed structure and ground state", "method": {"name": "vdW-DF-cx", "program": "VASP 6.6.1", "in_general": "The crystal is relaxed with density functional theory in VASP, a plane-wave PAW code, using vdW-DF-cx, a nonlocal van der Waals functional, with spin. DFT starts from a learned potential's guess (PET-MAD or PET-OMat) where that lies near the starting structure, and from the starting structure too where the guess goes far. A few collinear magnetic orders are tried wherever a moment survives, and the relaxation keeps the starting symmetry unless such an order lowers it. All this is at 0 K, for perfectly ordered crystals, without zero-point energy, spin–orbit coupling or a Hubbard U. VASP gives the energies, forces and stresses, and our own optimiser moves the atoms and the cell, with the stress corrected for the finite cutoff."}, "values": {"volume_Å3_per_atom": 22.94, "density_g_per_cm3": 2.89, "formation_energy_eV_per_atom": -0.82, "band_gap_eV": 1.84, "least_direct_gap_eV": 1.84, "magnetic_order": "none"}, "structure": {"cell": {"a": 7.121, "c": 7.238}, "sites": [["Na", "2a", 0, 0, 0], ["Na", "4d", 0, 0.5, 0.059], ["Sb", "2b", 0, 0, 0.5], ["S", "8e", 0.1753, 0.2087, 0.314]], "relaxed_in": "vdW-DF-cx", "starting_structure": "a measured one from the Crystallography Open Database", "before_relaxation": {"space_group": "P-42_1c", "cell": {"a": 7.165, "c": 7.29}, "sites": [["Na", "2a", 0, 0, 0], ["Na", "4d", 0, 0.5, 0.0601], ["Sb", "2b", 0, 0, 0.5], ["S", "8e", 0.1724, 0.2056, 0.3171]]}}, "measured": ["Measured at an unlisted temperature: a = 7.165 Å and c = 7.290 Å (Gamo et al., ACS Applied Energy Materials, 2021; COD 4518779). The relaxed volume is 1.9% smaller. In the measured cell, the relaxed fractional coordinates put every atom within 0.04 Å of its measured place."], "notes_on_the_results": {"notes": ["Relaxed Na₃SbS₄: space group P-42_1c, 16 atoms in the primitive cell, 22.94 Å³ per atom, 2.89 g/cm³", "Neighbours: Na1 has 8 S (4 at 2.99 and 4 at 3.39 Å) [NaS₈ triangular dodecahedron]. Na2 has 6 S (2 at 2.90, 2 at 3.00 and 2 at 3.04 Å). Sb has 4 S at 2.36 Å [SbS₄ tetrahedron]. S has 1 Sb at 2.36 Å and 5 Na at 2.90 to 3.39 Å. The shortest Na–Na distance is 3.59 Å and Na–Sb 3.59 Å.", "Formation energy: −0.820 eV per atom, from bcc Na (space group Im-3m), rhombohedral Sb (space group R-3m) and orthorhombic S₈ (space group Fddd).", "Magnetism: no moments survive from a start with parallel spins.", "Band gap (vdW-DF-cx): 1.84 eV, direct, at Γ."]}, "run_times": {"this_calculation": ["VASP, vdW-DF-cx single point, 2 runs (16 atoms): 29 s (3×3×3 k-mesh, spin-polarised, light settings) and 42 s (54 k-points) on 32 vCPUs (AMD EPYC).", "The learned potential PET-OMat, finite-difference Hessian to precondition DFT's relaxation (16 atoms): 14 s on 4 vCPUs (AMD EPYC).", "VASP, vdW-DF-cx relaxation (16 atoms, 3×3×3 k-mesh, 3 steps): 95 s on 32 vCPUs (AMD EPYC).", "VASP, vdW-DF-cx single point with band energies (16 atoms, 36 k-points, bands at 38 k-points): 71 s on 32 vCPUs (AMD EPYC).", "Together these used 2.1 vCPU-hours."]}}